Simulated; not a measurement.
{"formula": "Mg2TiPd9", "space_group": "P4/mmm", "property": "plasma frequency and Fermi velocity", "method": {"name": "r²SCAN", "program": "The DFT code and BoltzTraP2 26.3.1", "known_error": "In our tests on 28 metals, its plasma frequencies missed the measured ones by 13% in the median and were mostly too high, most of all in the magnets Fe and FeSn, at 1.7 and 2.6 times the measured."}, "notes": ["BoltzTraP2 interpolated the bands from 1836 irreducible k-points. The sums over the Fermi surface are at 300 K, without spin–orbit coupling. The plasma frequency is Drude's, unscreened. All electrons are taken to have one mean free path λ, which isn't calculated. Correlations that make electrons heavier are left out."], "values": {"plasma_frequency_eV": 4.29, "rms_fermi_velocity_1e5_m_per_s": 3.55, "resistivity_times_mean_free_path_1e-16_ohm_m2": 11.5, "lowest_plasma_frequency_eV": 3.24, "highest_plasma_frequency_eV": 4.72, "resistivity_times_mean_free_path_along_best_axis_1e-16_ohm_m2": 9.97, "resistivity_times_mean_free_path_along_worst_axis_1e-16_ohm_m2": 16.4}, "structure": {"cell": {"a": 3.912, "c": 11.804}, "sites": [["Mg", "2g", 0, 0, 0.334], ["Ti", "1a", 0, 0, 0], ["Pd", "1c", 0.5, 0.5, 0], ["Pd", "2e", 0, 0.5, 0.5], ["Pd", "2h", 0.5, 0.5, 0.3294], ["Pd", "4i", 0, 0.5, 0.1607]], "relaxed_in": "r²SCAN", "starting_structure": "a calculated one from the Alexandria database"}, "ground_state": {"method": "r²SCAN", "program": "dft", "energy_above_hull_meV_per_atom": 9, "magnetic_order": "none"}, "notes_on_the_results": {"notes": ["The plasma frequency is 4.72 eV in the ab plane and 3.24 along c, with a root mean square of 4.29. On their own k-mesh, these sums have 0.84 states per eV and atom at the Fermi level.", "The resistivity times λ is 9.97 × 10⁻¹⁶ Ω m² in the ab plane and 16.4 along c, with a harmonic mean of 11.5."]}, "run_times": {"this_property": ["r²SCAN single point with band energies (12 atoms, 256 k-points, bands at 56 k-points): 22 s on 4 vCPUs (AMD EPYC).", "r²SCAN single point with band energies, 10 runs (12 atoms, 256 k-points): from 11 s (bands at 126 k-points) to 24 s (bands at 320 k-points) on 16 vCPUs (AMD EPYC), summing to 3.3 min.", "BoltzTraP2, band interpolation and Boltzmann transport, 5 runs (12 atoms, 9 bands): from 4 s (56 irreducible k-points) to 29 s (1,836 irreducible k-points) on 4 vCPUs (AMD EPYC), summing to 52 s.", "Together these used 58 vCPU-minutes."]}}